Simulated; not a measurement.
{"formula": "Ti2FePdBi2", "space_group": "I-42d", "property": "relaxed structure and formation energy", "method": {"name": "r²SCAN", "program": "dft", "known_error": "On compounds other than oxides and halides in our tests, it missed measured formation enthalpies by 0.06 eV per atom and volumes by 1.6% on average. Its competing phases and elements may have used any of our builds. Put on one zero, their energies agreed within 0.13 meV per atom in nine of ten, but about one magnetic run in fifty ended in another state."}, "notes": ["A learned potential took the relaxation's first steps, and DFT finished it. No distortion of lower symmetry was looked for, except any that an order of spins or orbitals brings, so the crystal may be unstable against one.", "The values with spin–orbit coupling rest on a further run, with no atom moved and the spins started along c. All the others leave it out. In our tests on four compounds of Pb, formation energies lay 0.12 eV per atom below measured enthalpies on average without the coupling, and 0.03 below with it.", "The hull is built from a list of measured and predicted phases of these elements, in the same method. Most of those were relaxed by a learned potential and then loosely by DFT, which in a few left the potential's cell as it was.", "In our tests the cohesive energies of 22 transition metals missed by 0.4 eV per atom on average, and a compound carries its elements' errors in proportion.", "Without spin–orbit coupling, which lowers free atoms of Tl, Pb, Bi and Po, the cohesive energy is too high.", "Our list of phases has no other structure of this formula, so none was compared.", "r²SCAN puts the magnetic metals Cr, Fe and Co too low in energy beside many of their compounds, so one that has been made can seem unstable, most of all where that element is among its competing phases. In our tests, the formation energies of CoSb, Co₂P, Zr₂Co, HfCo₂, FeGe, FeSi and Cr₃Si lay about 0.1 to 0.2 eV per atom above measured ones, but those of Pt's alloys with Cr or Fe (CrPt₃, FePt, FePt₃ and Fe₃Pt) lay about as far below.", "Without spin–orbit coupling, the gap in r²SCAN of a compound of Pb, Bi or Po can be far wider than the real one, as it is in PbTe and Bi₂Te₃.", "r²SCAN can choose the wrong magnetic order, or give one to a crystal that really has none."], "structure": {"cell": {"a": 6.231, "c": 12.333}, "sites": [["Ti", "8d", 0.2357, 0.25, 0.125], ["Fe", "4a", 0, 0, 0], ["Pd", "4b", 0, 0, 0.5], ["Bi", "8d", 0.7611, 0.25, 0.125]], "relaxed_in": "r²SCAN", "before_relaxation": {"source": "a calculated one from the Open Quantum Materials Database", "space_group": "I-42d", "cell": {"a": 6.215, "c": 12.243}, "sites": [["Ti", "8d", 0.2327, 0.25, 0.125], ["Fe", "4a", 0, 0, 0], ["Pd", "4b", 0, 0, 0.5], ["Bi", "8d", 0.7632, 0.25, 0.125]]}}, "values": {"formation_energy_eV_per_atom": -0.253, "energy_above_hull_meV_per_atom": 46, "cohesive_energy_eV_per_atom": 4.04, "band_gap_eV": 0.14, "gap_is_direct": false, "least_direct_gap_eV": 0.21, "density_g_per_cm3": 9.38, "volume_Å3_per_atom": 19.95, "magnetic_order": "ferrimagnetic", "kind_of_order_is_decided_in_this_method": true, "net_moment_μB_per_formula_unit": 0.0, "formation_energy_with_spin_orbit_eV_per_atom": -0.207, "band_gap_with_spin_orbit_eV": 0.13, "dimensions_of_bonding": 3, "is_polar": false, "nearest_neighbours_Å": {"Ti–Fe": 2.64, "Fe–Bi": 2.65, "Pd–Bi": 2.73}, "neighbours": {"Ti": "2 Fe at 2.64 Å, 2 Pd at 2.74 Å and 6 Bi at 2.96 to 3.27 Å", "Fe": "4 Ti at 2.64 Å and 4 Bi at 2.65 Å", "Pd": "4 Bi at 2.73 Å and 4 Ti at 2.74 Å", "Bi": "2 Fe at 2.65 Å, 2 Pd at 2.73 Å and 6 Ti at 2.96 to 3.27 Å"}, "lowest_mixture_of_other_formulas": [{"formula": "TiBi2", "space_group": "I4/mcm", "share_of_atoms": 0.5, "formation_energy_eV_per_atom": -0.164, "structure_is_by_analogy": true}, {"formula": "TiFe2", "space_group": "Fd-3m", "share_of_atoms": 0.25, "formation_energy_eV_per_atom": -0.218, "structure_is_by_analogy": true}, {"formula": "TiPd2", "space_group": "Immm", "share_of_atoms": 0.25, "formation_energy_eV_per_atom": -0.649, "structure_is_from": "the Materials Project"}], "energy_above_that_mixture_meV_per_atom": 46}, "notes_on_the_results": {"notes": ["The formation energy is relative to ω-Ti (lower in r²SCAN than its usual form), ferromagnetic bcc Fe, fcc Pd (ferromagnetic in r²SCAN, unlike the real metal; the moments lower that metal by about 10 meV per Pd atom) and rhombohedral Bi.", "The TiFe₂ in the mixture lies 7 meV per atom below a measured form, which is in space group P6_3/mmc (COD 1539904).", "The band gap runs from the top of the valence bands at the zone-boundary point k = (0.5, 0.5, 0) in the spin of the negative moments to the bottom of the conduction bands at the zone-boundary point k = (0, 0, 1) in the other. The least direct gap within one spin lies at Γ. Here k is in the reciprocal axes of the conventional cell.", "Spin–orbit coupling changes the gap by at most a third, and on average narrows the direct gaps by under a third of the least one, so the bands are taken not to be inverted by it."]}, "run_times": {"relaxation_and_ground_state": ["The learned potential PET-OMat, first guess at the structure, which DFT may not use (12 atoms): 12 s on 4 vCPUs (AMD EPYC).", "r²SCAN single point, 7 runs (12 atoms, spin-polarised): from 41 s (36 k-points) to 1.8 min (6×6×6 k-mesh, light settings) on 4 vCPUs (AMD EPYC), summing to 8.2 min.", "r²SCAN single point, 2 runs (24 atoms, spin-polarised, light settings): 51 s (64 k-points) and 2.5 min (108 k-points) on 16 vCPUs (AMD EPYC).", "r²SCAN relaxation (12 atoms, 75 k-points, spin-polarised, 5 steps): 12 s on 16 vCPUs (AMD EPYC).", "r²SCAN single point, 9 runs (12 atoms): from 10 s (75 k-points, light settings) to 45 s (6×6×6 k-mesh, spin-polarised) on 4 vCPUs (AMD EPYC), summing to 3.8 min.", "r²SCAN single point, 5 runs (spin-polarised, light settings): from 18 s (12 atoms, 75 k-points) to 46 s (12 atoms, 200 k-points) on 16 vCPUs (AMD EPYC), summing to 2.5 min.", "r²SCAN single point with band energies (12 atoms, 144 k-points, bands at 61 k-points, spin-polarised): 24 s on 16 vCPUs (AMD EPYC).", "r²SCAN single point with band energies, 3 runs (12 atoms, spin-polarised): from 27 s (75 k-points, bands at 16 k-points) to 37 s (144 k-points, bands at 10 k-points) on 4 vCPUs (AMD EPYC), summing to 94 s.", "r²SCAN+SOC single point with band energies, 2 runs (12 atoms, 75 k-points): 21 s (bands at 16 k-points) and 35 s (with a search for the band edges over many further k-points) on 16 vCPUs (AMD EPYC).", "Together these used 2.9 vCPU-hours."]}}